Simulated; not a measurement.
{"formula": "CaSc2Au2", "space_group": "P4/mbm", "property": "relaxed structure and formation energy", "method": {"name": "r²SCAN", "program": "our DFT code", "known_error": "On alloys and other crystals with few anions or none in our tests, it missed measured formation enthalpies by 0.05 eV per atom and volumes by 1.5% on average. Its competing phases and elements may have used any of our builds. Put on one zero, their energies agreed within 0.13 meV per atom in nine of ten, but about one magnetic run in fifty ended in another state."}, "notes": ["A learned potential took the relaxation's first steps, and DFT finished it. No distortion of lower symmetry was looked for, except any that an order of spins or orbitals brings, so the crystal may be unstable against one.", "The values with spin–orbit coupling rest on a further run, with no atom moved. All the others leave it out. In our tests on six compounds, our DFT code and VASP differed by 0.01 eV per atom on average in the coupling's effect on the formation energy.", "The hull is built from a list of measured and predicted phases of these elements, in the same method. Most of those were relaxed by a learned potential and then loosely by DFT, which in a few left the potential's cell as it was.", "In our tests the cohesive energies of 22 transition metals missed by 0.4 eV per atom on average, and a compound carries its elements' errors in proportion.", "The states at the Fermi level are averaged over about 0.1 eV.", "The formation energy is relative to fcc Ca, hcp Sc (ferromagnetic in r²SCAN, unlike the real metal; the moments lower that metal by about 40 meV per Sc atom) and fcc Au.", "Our list of phases has no other structure of this formula, so none was compared."], "structure": {"cell": {"a": 8.028, "c": 3.469}, "sites": [["Ca", "2a", 0, 0, 0], ["Sc", "4h", 0.152, 0.652, 0.5], ["Au", "4g", 0.3613, 0.8613, 0]], "relaxed_in": "r²SCAN", "before_relaxation": {"source": "a calculated one from the Alexandria database", "space_group": "P4/mbm", "cell": {"a": 8.088, "c": 3.469}, "sites": [["Ca", "2a", 0, 0, 0], ["Sc", "4h", 0.1528, 0.6528, 0.5], ["Au", "4g", 0.3616, 0.8616, 0]]}}, "values": {"formation_energy_eV_per_atom": -0.662, "energy_above_hull_meV_per_atom": 108, "cohesive_energy_eV_per_atom": 4.06, "band_gap_eV": 0.0, "states_at_fermi_level_per_eV_per_atom": 0.83, "unenhanced_sommerfeld_coefficient_mJ_per_K2_per_mol_of_atoms": 1.96, "density_g_per_cm3": 7.78, "volume_Å3_per_atom": 22.36, "magnetic_order": "none", "formation_energy_with_spin_orbit_eV_per_atom": -0.696, "band_gap_with_spin_orbit_eV": 0.0, "states_at_fermi_level_with_spin_orbit_per_eV_per_atom": 0.8, "dimensions_of_bonding": 3, "is_polar": false, "nearest_neighbours_Å": {"Sc–Au": 2.91, "Ca–Au": 3.11}, "neighbours": {"Ca": "4 Au at 3.11 Å, 2 Ca at 3.47 Å and 8 Sc at 3.51 Å", "Sc": "6 Au (4 at 2.91 and 2 at 2.94 Å), 3 Sc (1 at 3.45 and 2 at 3.47 Å) and 4 Ca at 3.51 Å", "Au": "6 Sc (4 at 2.91 and 2 at 2.94 Å), 2 Ca at 3.11 Å and 3 Au (1 at 3.15 and 2 at 3.47 Å)"}, "lowest_mixture_of_other_formulas": [{"formula": "Sc2Au", "space_group": "Pnma", "share_of_atoms": 0.6, "formation_energy_eV_per_atom": -0.715, "structure_is_from": "the Materials Project"}, {"formula": "CaAu", "space_group": "P2_1/m", "share_of_atoms": 0.4, "formation_energy_eV_per_atom": -0.853, "structure_is_by_analogy": true}], "energy_above_that_mixture_meV_per_atom": 108}, "notes_on_the_results": {"notes": ["No lower state came from starting with parallel or opposed spins."]}, "run_times": {"relaxation_and_ground_state": ["The learned potential PET-MAD, first guess at the structure, which DFT may not use (10 atoms): 9 s on 4 vCPUs (AMD EPYC).", "Our DFT code, r²SCAN single point, 11 runs: from 11 s (10 atoms, 126 k-points, light settings) to 1.9 min (20 atoms, 72 k-points, spin-polarised, light settings) on 4 vCPUs (Intel Xeon), summing to 7.2 min.", "Our DFT code, r²SCAN single point (20 atoms, 72 k-points, spin-polarised, light settings): 41 s on 16 vCPUs (Intel Xeon).", "Our DFT code, r²SCAN relaxation, 2 runs (10 atoms, 4 steps): 5 s (192 k-points) and 8 s (400 k-points) on 16 vCPUs (AMD EPYC).", "Our DFT code, r²SCAN single point with band energies (10 atoms, 192 k-points, bands at 118 k-points): 14 s on 16 vCPUs (Intel Xeon).", "Our DFT code, r²SCAN single point with density of states (10 atoms, 108 k-points, 864-point k-mesh for the density of states): 39 s on 4 vCPUs (Intel Xeon).", "Our DFT code, r²SCAN+SOC single point with density of states (10 atoms, 108 k-points, 864-point k-mesh for the density of states): 19 s on 16 vCPUs (AMD EPYC).", "Together these used 55 vCPU-minutes."]}}